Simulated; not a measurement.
{"material": "TiCr₂ on GaN(0001)", "family": "contacts to nitride semiconductors", "design": {"semiconductor": "GaN", "face": "(0001)", "contact": "TiCr2"}, "name": "TiCr₂ on GaN(0001)", "semiconductor": "GaN", "semiconductor_face": "(0001)", "contact": "TiCr2", "contact_structure": "relaxed from COD 1525361", "contact_space_group": "P6_3/mmc", "spin": "none, so any magnetic order is left out", "terminating_element": null, "segregated_element": null, "method": "Periodic cells of alternating semiconductor and contact, each with two interfaces and its own orientation of the contact, which takes the strain. The learned potential PET-MAD chose each cell's endings and arrangement. Our DFT code then relaxed all but the semiconductor's middle in r²SCAN (PAW, 480 eV). A barrier joins r²SCAN's Fermi level to the bulk's HSE06 band edges through the electrostatic potential in that middle, with spin–orbit coupling in the valence edge. It is the named face's, and the interface energy is the mean of that face's and the opposite one's. The interface energy is against the bulk semiconductor and the strained contact, whose strain energy is the learned potential's, at the chemical potentials given, which are in the middle of any range that is left free, and against the pure element for any added atoms. That with no reservoir has each cell at the potentials that favour it least, of those that the two crystals allow. A relaxation has settled once its forces are under 0.12 eV/Å and the next step promises under 0.03 eV, or once they are under 0.35 eV/Å and two steps have gained under 0.03 eV.", "check_against_measurements": {"summary": "This method failed its comparison with measurements on such contacts. Against published electron barriers of 13 contacts on GaN and AlN, it was 1.16 eV off (root mean square), though studies of n-type and p-type layers differ by more than that among themselves. Within one study, the difference between two contacts was 1.00 eV off, which is worse than the 0.42 eV of predicting none. AlGaN₂, BN, most compounds and interface energies are unchecked. That comparison came before the search was made to favour stoichiometric faces, and a rerun of most of its cases was still worse than predicting none. The calculated gaps of GaN and AlN are 3.15 and 5.61 eV, against a measured 3.43 (Liu et al., MRS Proceedings) and 6.02 (Physical Review B 82, 075208, 2010). So these values are this method's, and aren't known to be a real contact's.", "properties": {}}, "notes": ["on this polar face the barrier is rough, as the potential's slope in the semiconductor's middle is followed in a straight line to the face", "every interface is clean and at 0 K; the search lets the outer 3 to 4 Å of each crystal mix, which for a reactive metal can take up most or all of the contact, as that may be only 11 Å thick", "the search is short and can miss the lowest arrangement, and the barriers have no image lowering or band bending", "the k-mesh is shifted to leave out the zone's centre, so states at a band's very edge aren't sampled; a negative barrier means that the Fermi level lies in the band, and its size is rough", "VASP supplied the band edges' small steps from the k-mesh to the true extrema, and the spin–orbit shift", "in choosing the cells, any more or less N than a stoichiometric face has was priced at whichever end of the semiconductor's range of chemical potentials favours it least", "the search could add or remove outer atoms, so the element that meets the contact needn't be the one that usually ends this face"], "caution": "Some of these results are doubtful; see the notes after them.", "electron_barrier_eV": 0.56, "hole_barrier_eV": 2.6, "hse06_band_gap_eV": 3.15, "interface_energy_J_per_m2": 0.16, "interface_energy_with_no_reservoir_J_per_m2": 0.92, "values_are": "means over the cells", "cells_without_a_result": 0, "barrier_standard_error_eV": 0.27, "barrier_standard_error_is": "from the 0.27 eV by which such a contact's cells usually scatter", "chemical_potentials_against_the_elements_eV": {"Ga": -0.65, "N": -0.65, "Ti": -0.12, "Cr": -0.06}, "cells": [{"contact_face": "(0001)", "contact_strains_percent": [0.3, 0.3], "area_angstrom2": 61.6, "formula": "Cr39Ga55N63Ti25", "electron_barrier_eV": 0.56, "hole_barrier_eV": 2.6, "interface_energy_J_per_m2": 0.16, "rough_electron_barrier_at_the_opposite_face_eV": 1.01, "depth_of_the_deepest_atom_whose_bonding_differs_from_the_bulks_angstrom": 5.2, "k_mesh": [4, 4, 1], "largest_force_eV_per_angstrom": 0.1, "relaxation_settled": true, "thickest_mixed_layer_angstrom": 2.2, "contact_atoms": 64, "contact_atoms_over_3.6_angstrom_from_the_semiconductors": 35, "structure_from_the_learned_potential": {"lattice_angstrom": [[-1.594, 8.284, 0.0], [-6.377, -5.523, 0.0], [3.272, -0.837, 35.526]], "species": ["Cr", "Cr", "Cr", "Cr", "Cr", "Cr", "Cr", "Cr", "Cr", "Ti", "Ti", "Ti", "Cr", "Cr", "Cr", "Ti", "Ti", "Ti", "N", "N", "N", "N", "N", "N", "N", "Ga", "Ga", "Ga", "Ga", "Ga", "Ga", "N", "N", "N", "N", "N", "N", "N", "Ga", "Ga", "Ga", "Ga", "Ga", "Ga", "Ga", "N", "N", "N", "N", "N", "N", "N", "Ga", "Ga", "Ga", "Ga", "Ga", "Ga", "Ga", "N", "N", "N", "N", "N", "N", "N", "Ga", "Ga", "Ga", "Ga", "Ga", "Ga", "Ga", "N", "N", "N", "N", "N", "N", "N", "Ga", "Ga", "Ga", "Ga", "Ga", "Ga", "Ga", "N", "N", "N", "N", "N", "N", "N", "Ga", "Ga", "Ga", "Ga", "Ga", "Ga", "Ga", "N", "N", "N", "N", "N", "N", "N", "Ga", "Ga", "Ga", "Ga", "Ga", "Ga", "Ga", "Ga", "Ga", "N", "Ga", "N", "N", "Ga", "N", "N", "N", "N", "Ga", "Ga", "Ga", "Ti", "N", "N", "Ti", "N", "N", "Ti", "Ti", "Cr", "N", "N", "Cr", "Cr", "N", "Ti", "Ti", "Ti", "Cr", "Cr", "Cr", "Cr", "Cr", "Cr", "Cr", "Cr", "Cr", "Ti", "Ti", "Ti", "Cr", "Cr", "Cr", "Ti", "Ti", "Ti", "Cr", "Cr", "Cr", "Cr", "Cr", "Cr", "Cr", "Cr", "Cr", "Ti", "Ti", "Ti", "Cr", "Cr", "Cr", "Ti", "Ti", "Ti"], "cartesian_positions_angstrom": [[-1.864, 5.063, -14.527], [-1.858, -1.4, -14.529], [-4.233, 4.598, -14.525], [-6.607, -2.356, -14.398], [-5.101, -4.154, -14.398], [-1.04, 0.962, -14.4], [-3.45, 0.459, -14.367], [-5.05, 2.295, -14.37], [-5.842, -0.01, -14.365], [-2.528, 2.827, -12.983], [-4.247, -1.988, -12.983], [-7.557, 1.907, -12.982], [-6.878, -0.738, -12.447], [-2.302, -0.081, -12.451], [-5.167, 3.562, -12.444], [-3.187, 5.518, -12.317], [-4.781, 0.917, -12.069], [-6.37, -3.684, -11.574], [-4.635, -2.767, -11.04], [-1.663, 8.16, -11.041], [-1.657, 2.884, -11.044], [-3.241, 0.061, -10.704], [-6.292, 0.016, -10.702], [-4.803, 2.682, -10.702], [-3.184, 5.522, -10.397], [-4.763, -1.045, -10.019], [-6.487, 1.887, -10.019], [-3.085, 1.915, -10.02], [-1.558, 4.564, -9.98], [-1.574, -0.874, -9.979], [-4.826, 4.591, -9.977], [-4.767, -0.946, -8.116], [-6.403, 1.844, -8.116], [-3.169, 1.867, -8.116], [-1.568, 4.58, -8.084], [-4.811, 4.595, -8.081], [-1.583, -0.888, -8.083], [-6.374, -3.68, -8.124], [-3.185, 5.524, -7.468], [-6.365, -0.002, -7.454], [-3.188, 0.011, -7.455], [-4.787, 2.756, -7.454], [-4.846, -2.799, -7.445], [-6.375, -5.444, -7.446], [-1.524, 2.725, -7.446], [-4.778, -2.757, -5.499], [-6.37, 0.001, -5.521], [-3.19, 0.005, -5.521], [-4.784, 2.756, -5.52], [0.003, -0.004, -5.5], [-1.598, 2.763, -5.5], [-3.187, 5.523, -5.526], [-6.375, -3.681, -4.861], [-1.594, 4.602, -4.867], [-4.778, -0.922, -4.862], [-6.379, 1.841, -4.862], [-1.591, -0.92, -4.868], [-3.186, 1.845, -4.862], [-4.782, 4.605, -4.867], [-6.377, -3.682, -2.917], [-1.594, 4.602, -2.917], [-4.783, -0.92, -2.917], [-6.377, 1.841, -2.917], [-1.594, -0.92, -2.917], [-3.188, 1.841, -2.917], [-4.783, 4.602, -2.917], [-4.783, -2.761, -2.277], [-6.377, 0.0, -2.277], [-3.188, 0.0, -2.277], [-4.783, 2.761, -2.277], [0.0, 0.0, -2.277], [-1.594, 2.761, -2.277], [-3.188, 5.522, -2.277], [-4.783, -2.761, -0.32], [-6.377, 0.0, -0.32], [-3.188, 0.0, -0.32], [-4.783, 2.761, -0.32], [0.0, 0.0, -0.32], [-1.594, 2.761, -0.32], [-3.188, 5.522, -0.32], [-6.377, -3.682, 0.32], [-1.594, 4.602, 0.32], [-4.783, -0.92, 0.32], [-6.377, 1.841, 0.32], [-1.594, -0.92, 0.32], [-3.188, 1.841, 0.32], [-4.783, 4.602, 0.32], [-6.377, -3.682, 2.277], [-1.594, 4.602, 2.277], [-4.783, -0.92, 2.277], [-6.377, 1.841, 2.277], [-1.594, -0.92, 2.277], [-3.188, 1.841, 2.277], [-4.783, 4.602, 2.277], [-4.783, -2.761, 2.917], [-6.377, 0.0, 2.917], [-3.188, 0.0, 2.917], [-4.783, 2.761, 2.917], [0.0, 0.0, 2.917], [-1.594, 2.761, 2.917], [-3.188, 5.522, 2.917], [-4.802, -2.774, 4.888], [-6.375, -0.015, 4.883], [-3.194, 0.009, 4.887], [-4.744, 2.739, 4.866], [-0.005, 0.01, 4.904], [-1.59, 2.781, 4.918], [-3.208, 5.509, 4.898], [-6.393, -3.663, 5.548], [-1.587, 4.616, 5.537], [-4.779, -0.936, 5.495], [-6.347, 1.835, 5.434], [-1.609, -0.895, 5.476], [-3.154, 1.838, 5.557], [-4.832, 4.554, 5.475], [-6.202, 0.129, 8.13], [-3.414, 5.922, 7.549], [-6.239, 1.893, 7.342], [-6.157, -5.49, 8.05], [-3.075, 1.783, 7.546], [-4.809, 4.582, 7.468], [-1.587, 2.783, 8.431], [-1.687, 4.859, 7.529], [-6.41, -3.678, 7.551], [-0.283, -1.037, 9.477], [-4.77, -0.977, 7.462], [-4.664, 2.722, 8.138], [-3.191, -0.074, 8.179], [-4.783, -2.806, 8.216], [-1.848, 5.238, 9.543], [-4.936, 2.137, 9.997], [-3.364, -0.408, 10.107], [-5.655, -1.099, 10.634], [-4.792, -2.938, 10.18], [-3.498, 4.831, 10.44], [-5.091, 3.79, 10.929], [-1.395, -0.258, 10.87], [-6.631, 1.378, 10.837], [-7.348, -0.458, 11.462], [-1.708, 1.578, 11.213], [-2.078, 3.319, 11.153], [-3.452, -1.907, 11.334], [-7.035, 2.968, 11.666], [-3.916, 1.058, 11.423], [-5.992, -3.518, 11.775], [-2.807, 5.557, 12.197], [-5.797, 2.779, 13.223], [-6.442, 0.426, 13.096], [-1.803, 1.49, 13.209], [-6.539, -5.917, 13.25], [-4.864, -1.307, 13.272], [-3.483, 3.288, 13.334], [-7.312, -1.68, 13.219], [-2.495, -0.782, 13.401], [-3.445, -3.227, 13.479], [-2.543, 5.59, 14.886], [-4.142, 1.015, 14.683], [-5.807, -3.619, 14.762], [-3.626, -1.761, 15.276], [-6.81, 1.901, 15.175], [-2.03, 2.848, 15.196], [-4.717, 3.721, 15.754], [-6.268, -0.826, 15.664], [-1.491, 0.086, 15.733], [-7.891, 0.983, 17.188], [-3.119, 1.896, 17.186], [-4.728, -2.712, 17.176], [-2.274, -2.232, 17.224], [-5.458, 1.447, 17.157], [-7.062, -3.158, 17.174], [-2.301, 4.234, 17.192], [-3.895, -0.346, 17.17], [-5.503, -4.967, 17.2], [-4.695, 3.752, 18.68], [-6.279, -0.845, 18.617], [-1.505, 0.076, 18.706], [-3.63, -1.773, 19.141], [-6.818, 1.918, 19.142], [-2.041, 2.837, 19.145], [-2.571, 5.586, 19.622], [-4.168, 1.005, 19.61], [-5.745, -3.606, 19.614]]}, "structure_relaxed_in_r2scan": {"lattice_angstrom": [[-1.594, 8.284, 0.0], [-6.377, -5.523, 0.0], [3.246, -0.842, 35.487]], "species": ["Cr", "Cr", "Cr", "Cr", "Cr", "Cr", "Cr", "Cr", "Cr", "Ti", "Ti", "Ti", "Cr", "Cr", "Cr", "Ti", "Ti", "Ti", "N", "N", "N", "N", "N", "N", "N", "Ga", "Ga", "Ga", "Ga", "Ga", "Ga", "N", "N", "N", "N", "N", "N", "N", "Ga", "Ga", "Ga", "Ga", "Ga", "Ga", "Ga", "N", "N", "N", "N", "N", "N", "N", "Ga", "Ga", "Ga", "Ga", "Ga", "Ga", "Ga", "N", "N", "N", "N", "N", "N", "N", "Ga", "Ga", "Ga", "Ga", "Ga", "Ga", "Ga", "N", "N", "N", "N", "N", "N", "N", "Ga", "Ga", "Ga", "Ga", "Ga", "Ga", "Ga", "N", "N", "N", "N", "N", "N", "N", "Ga", "Ga", "Ga", "Ga", "Ga", "Ga", "Ga", "N", "N", "N", "N", "N", "N", "N", "Ga", "Ga", "Ga", "Ga", "Ga", "Ga", "Ga", "Ga", "Ga", "N", "Ga", "N", "N", "Ga", "N", "N", "N", "N", "Ga", "Ga", "Ga", "Ti", "N", "N", "Ti", "N", "N", "Ti", "Ti", "Cr", "N", "N", "Cr", "Cr", "N", "Ti", "Ti", "Ti", "Cr", "Cr", "Cr", "Cr", "Cr", "Cr", "Cr", "Cr", "Cr", "Ti", "Ti", "Ti", "Cr", "Cr", "Cr", "Ti", "Ti", "Ti", "Cr", "Cr", "Cr", "Cr", "Cr", "Cr", "Cr", "Cr", "Cr", "Ti", "Ti", "Ti", "Cr", "Cr", "Cr", "Ti", "Ti", "Ti"], "cartesian_positions_angstrom": [[-1.87, 5.082, -14.484], [-1.846, -1.366, -14.498], [-4.242, 4.636, -14.495], [-6.593, -2.346, -14.372], [-5.112, -4.127, -14.387], [-1.019, 1.012, -14.386], [-3.449, 0.502, -14.36], [-5.046, 2.313, -14.361], [-5.81, 0.004, -14.364], [-2.549, 2.853, -12.969], [-4.243, -1.961, -12.979], [-7.546, 1.922, -12.976], [-6.9, -0.686, -12.531], [-2.288, -0.076, -12.489], [-5.168, 3.58, -12.486], [-3.208, 5.548, -12.281], [-4.775, 0.931, -12.103], [-6.379, -3.669, -11.624], [-4.659, -2.742, -11.049], [-1.641, 8.18, -11.048], [-1.675, 2.842, -11.037], [-3.226, 0.065, -10.694], [-6.304, 0.003, -10.696], [-4.828, 2.701, -10.689], [-3.189, 5.518, -10.372], [-4.766, -1.022, -10.027], [-6.483, 1.874, -10.022], [-3.112, 1.91, -10.02], [-1.539, 4.554, -10.02], [-1.582, -0.854, -10.01], [-4.85, 4.581, -10.001], [-4.768, -0.942, -8.102], [-6.406, 1.838, -8.099], [-3.18, 1.865, -8.098], [-1.572, 4.573, -8.094], [-4.82, 4.597, -8.082], [-1.582, -0.887, -8.089], [-6.377, -3.681, -8.078], [-3.187, 5.522, -7.504], [-6.372, -0.01, -7.463], [-3.186, 0.009, -7.462], [-4.796, 2.759, -7.459], [-4.844, -2.794, -7.448], [-6.378, -5.453, -7.449], [-1.536, 2.728, -7.451], [-4.777, -2.757, -5.486], [-6.372, -0.002, -5.515], [-3.19, 0.004, -5.514], [-4.787, 2.757, -5.512], [-0.0, -0.007, -5.486], [-1.601, 2.764, -5.488], [-3.188, 5.522, -5.536], [-6.378, -3.682, -4.871], [-1.598, 4.602, -4.877], [-4.78, -0.922, -4.869], [-6.381, 1.839, -4.869], [-1.593, -0.924, -4.876], [-3.188, 1.845, -4.869], [-4.781, 4.605, -4.877], [-6.377, -3.682, -2.917], [-1.594, 4.602, -2.917], [-4.783, -0.92, -2.917], [-6.377, 1.841, -2.917], [-1.594, -0.92, -2.917], [-3.188, 1.841, -2.917], [-4.783, 4.602, -2.917], [-4.783, -2.761, -2.277], [-6.377, 0.0, -2.277], [-3.188, 0.0, -2.277], [-4.783, 2.761, -2.277], [0.0, 0.0, -2.277], [-1.594, 2.761, -2.277], [-3.188, 5.522, -2.277], [-4.783, -2.761, -0.32], [-6.377, 0.0, -0.32], [-3.188, 0.0, -0.32], [-4.783, 2.761, -0.32], [0.0, 0.0, -0.32], [-1.594, 2.761, -0.32], [-3.188, 5.522, -0.32], [-6.377, -3.682, 0.32], [-1.594, 4.602, 0.32], [-4.783, -0.92, 0.32], [-6.377, 1.841, 0.32], [-1.594, -0.92, 0.32], [-3.188, 1.841, 0.32], [-4.783, 4.602, 0.32], [-6.377, -3.682, 2.277], [-1.594, 4.602, 2.277], [-4.783, -0.92, 2.277], [-6.377, 1.841, 2.277], [-1.594, -0.92, 2.277], [-3.188, 1.841, 2.277], [-4.783, 4.602, 2.277], [-4.783, -2.761, 2.917], [-6.377, 0.0, 2.917], [-3.188, 0.0, 2.917], [-4.783, 2.761, 2.917], [0.0, 0.0, 2.917], [-1.594, 2.761, 2.917], [-3.188, 5.522, 2.917], [-4.797, -2.775, 4.868], [-6.378, -0.025, 4.873], [-3.166, -0.006, 4.884], [-4.729, 2.735, 4.858], [0.024, 0.02, 4.863], [-1.594, 2.782, 4.916], [-3.205, 5.496, 4.851], [-6.391, -3.661, 5.548], [-1.614, 4.628, 5.562], [-4.766, -0.939, 5.501], [-6.335, 1.831, 5.433], [-1.557, -0.929, 5.52], [-3.148, 1.816, 5.58], [-4.815, 4.563, 5.485], [-6.236, 0.102, 8.124], [-3.52, 6.03, 7.7], [-6.256, 1.867, 7.333], [-6.261, -5.56, 7.939], [-3.111, 1.758, 7.574], [-4.854, 4.587, 7.439], [-1.612, 2.788, 8.426], [-1.758, 4.87, 7.541], [-6.443, -3.687, 7.544], [-0.212, -0.95, 9.544], [-4.799, -0.989, 7.449], [-4.71, 2.738, 8.125], [-3.267, -0.096, 8.291], [-4.825, -2.818, 8.214], [-1.927, 5.319, 9.522], [-5.022, 2.195, 9.988], [-3.507, -0.35, 10.218], [-5.674, -1.047, 10.651], [-4.835, -2.896, 10.201], [-3.538, 4.874, 10.471], [-5.12, 3.84, 10.918], [-1.453, -0.214, 10.872], [-6.654, 1.449, 10.869], [-7.391, -0.362, 11.458], [-1.741, 1.624, 11.207], [-2.073, 3.372, 11.193], [-3.529, -1.859, 11.374], [-7.036, 3.015, 11.723], [-3.968, 1.153, 11.457], [-6.018, -3.488, 11.814], [-2.849, 5.638, 12.203], [-5.808, 2.818, 13.23], [-6.494, 0.457, 13.143], [-1.834, 1.543, 13.198], [-6.577, -5.881, 13.273], [-4.877, -1.28, 13.274], [-3.497, 3.358, 13.341], [-7.345, -1.63, 13.2], [-2.533, -0.731, 13.403], [-3.46, -3.204, 13.5], [-2.568, 5.632, 14.871], [-4.163, 1.04, 14.696], [-5.828, -3.57, 14.766], [-3.643, -1.724, 15.281], [-6.829, 1.93, 15.157], [-2.054, 2.889, 15.197], [-4.731, 3.757, 15.761], [-6.292, -0.794, 15.668], [-1.507, 0.123, 15.729], [-7.896, 1.018, 17.19], [-3.135, 1.918, 17.188], [-4.74, -2.679, 17.177], [-2.286, -2.21, 17.213], [-5.478, 1.473, 17.16], [-7.088, -3.124, 17.178], [-2.317, 4.262, 17.184], [-3.913, -0.324, 17.174], [-5.52, -4.936, 17.187], [-4.716, 3.777, 18.653], [-6.297, -0.818, 18.621], [-1.524, 0.103, 18.68], [-3.641, -1.748, 19.16], [-6.835, 1.958, 19.165], [-2.065, 2.857, 19.158], [-2.59, 5.613, 19.605], [-4.185, 1.028, 19.599], [-5.766, -3.576, 19.602]]}}], "notes_on_the_results": {"notes": ["in cell 1 one or more of the contact's atoms have at least four N neighbours, as in their nitride, which the mixed layer's thickness can miss; the barrier is that of this reacted interface", "in cell 1 the two interfaces together hold much more N than the semiconductor's formula gives, as the search could add and remove atoms; a real contact with less N to draw on could have another barrier", "in its cell the two crystals have mixed, so the interface isn't abrupt: the barrier there is that of the mixed layer found, and not of the contact's own crystal and face, and the interface energy includes the heat of that reaction, as far as this thin cell and short search let it go", "the search could add or remove atoms at the chemical potentials given, as if from a reservoir, and the interface energy includes what that gained; had the two crystals been their only source, with pure elements left over, the same cells would give 0.92 J/m², or less if those elements reacted in turn"]}, "run_times": ["structure search with the learned potential PET-MAD (182 atoms): 1,448 s on 16 vCPUs (AMD EPYC).", "r²SCAN relaxation in our DFT code (182 atoms): 797 s on 16 vCPUs (Intel Xeon).", "r²SCAN single point in our DFT code (182 atoms): 1,912 s on 16 vCPUs (Intel Xeon)."]}